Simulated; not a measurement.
{"material": "TiPt₃ on InGaAs₂(001)", "family": "metallic compounds on III–V and II–VI semiconductors", "design": {"semiconductor": "InGaAs2", "face": "(001)", "contact": "TiPt3"}, "name": "TiPt₃ on InGaAs₂(001)", "semiconductor": "InGaAs2", "semiconductor_face": "(001)", "contact": "TiPt3", "contact_structure": "relaxed from COD 1539263", "contact_space_group": "Pm-3m", "spin": "none, so any magnetic order is left out", "terminating_element": null, "segregated_element": null, "method": "Periodic cells of alternating semiconductor and contact, each with two interfaces and its own orientation of the contact, which takes the strain. The learned potential PET-MAD chose each cell's endings and arrangement. Our DFT code then relaxed all but the semiconductor's middle in r²SCAN (PAW, 480 eV). A barrier joins r²SCAN's Fermi level to the bulk's HSE06 band edges through the electrostatic potential in that middle, with spin–orbit coupling in the valence edge. It and the interface energy are means of the cell's two interfaces. The interface energy is against the bulk semiconductor and the strained contact, whose strain energy is the learned potential's, at the chemical potentials given, and against the pure element for any added atoms. A relaxation has settled once its forces are under 0.12 eV/Å and the next step promises under 0.03 eV, or once they are under 0.35 eV/Å and two steps have gained under 0.03 eV.", "check_against_measurements": {"summary": "This method failed its comparison with measurements on such contacts. Against 47 published barriers of cleanly laid contacts on III–V crystals, nearly all pure metals and two on an antimony-covered face, it was 0.30 eV off (root mean square), and 0.19 eV too low on average. The difference between two contacts on one crystal was 0.22 eV off, which is worse than the 0.17 eV of predicting none, though the difference between two semiconductors under one metal did beat that. These compounds, the ordered alloys and interface energies are unchecked. So these values are this method's, and aren't known to be a real contact's.", "properties": {}}, "notes": ["arsenic's chemical potential is against its layers as r²SCAN relaxed them, which lie much further apart than in grey arsenic", "every interface is clean and at 0 K; the search lets the outer 3 to 4 Å of each crystal mix, which for a reactive metal can take up most or all of the contact, as that may be only 11 Å thick", "the search is short and can miss the lowest arrangement, and the barriers have no image lowering or band bending", "the k-mesh is shifted to leave out the zone's centre, so states at a band's very edge aren't sampled; a negative barrier means that the Fermi level lies in the band, and its size is rough", "VASP supplied the band edges' small steps from the k-mesh to the true extrema, and the spin–orbit shift", "InGaAs₂ is an ordered crystal, which stands for the alloy with equal parts"], "caution": "Some of these results are doubtful; see the notes after them.", "electron_barrier_eV": 0.01, "hole_barrier_eV": 0.5, "hse06_band_gap_eV": 0.52, "interface_energy_J_per_m2": 0.82, "values_are": "means over the cells", "cells_without_a_result": 0, "barrier_standard_error_eV": 0.07, "barrier_standard_error_is": "from these cells' scatter", "chemical_potentials_against_the_elements_eV": {"In": -0.53, "Ga": -0.53, "As": -0.26, "Ti": -1.84, "Pt": -0.61}, "cells": [{"contact_face": "(110)", "contact_strains_percent": [0.5, -5.2], "area_angstrom2": 103.5, "formula": "As49Ga28In24Pt70Ti20", "electron_barrier_eV": 0.07, "hole_barrier_eV": 0.45, "interface_energy_J_per_m2": 0.96, "rough_electron_barriers_at_the_semiconductors_upper_and_lower_faces_from_the_field_in_its_middle_eV": [-0.1, 0.24], "k_mesh": [4, 2, 1], "largest_force_eV_per_angstrom": 0.074, "relaxation_settled": true, "thickest_mixed_layer_angstrom": 0.0, "contact_atoms": 90, "contact_atoms_over_3.6_angstrom_from_the_semiconductors": 56, "structure_from_the_learned_potential": {"lattice_angstrom": [[4.154, 8.308, 0.0], [-8.308, 8.308, 0.0], [4.852, 1.194, 37.706]], "species": ["Pt", "Pt", "Pt", "Pt", "Pt", "Pt", "Pt", "Pt", "Pt", "Pt", "Pt", "Ti", "Ti", "Ti", "Pt", "Pt", "Ti", "Pt", "Pt", "Ti", "Pt", "Pt", "Pt", "Pt", "Pt", "Pt", "Pt", "Pt", "Pt", "Pt", "As", "Ga", "Ga", "As", "Ga", "Ga", "Ga", "Ga", "Ga", "As", "As", "As", "As", "As", "As", "In", "In", "In", "In", "In", "In", "As", "As", "As", "As", "As", "As", "Ga", "Ga", "Ga", "Ga", "Ga", "Ga", "As", "As", "As", "As", "As", "As", "In", "In", "In", "In", "In", "In", "As", "As", "As", "As", "As", "As", "Ga", "Ga", "Ga", "Ga", "Ga", "Ga", "As", "As", "As", "As", "As", "As", "In", "In", "In", "In", "In", "In", "As", "As", "As", "As", "As", "As", "Ga", "Ga", "Ga", "Ga", "Ga", "Ga", "As", "As", "As", "As", "As", "As", "In", "In", "In", "In", "In", "In", "As", "As", "As", "As", "As", "Ga", "Ga", "Ga", "Pt", "Pt", "Pt", "Pt", "Pt", "Pt", "Pt", "Pt", "Pt", "Pt", "Ti", "Ti", "Ti", "Ti", "Pt", "Ti", "Pt", "Pt", "Pt", "Pt", "Pt", "Pt", "Pt", "Pt", "Pt", "Pt", "Pt", "Pt", "Pt", "Pt", "Pt", "Pt", "Pt", "Pt", "Pt", "Ti", "Ti", "Ti", "Ti", "Ti", "Pt", "Pt", "Pt", "Pt", "Pt", "Pt", "Pt", "Pt", "Pt", "Pt", "Pt", "Pt", "Pt", "Pt", "Pt", "Ti", "Ti", "Ti", "Ti", "Ti"], "cartesian_positions_angstrom": [[-2.027, 7.951, -16.759], [0.059, 12.148, -16.728], [1.306, 9.644, -16.757], [2.544, 7.115, -16.76], [-4.52, 12.908, -16.727], [-0.763, 5.469, -16.715], [0.464, 2.947, -16.719], [-6.609, 8.788, -16.717], [-3.288, 10.428, -16.66], [-5.334, 6.325, -16.647], [0.273, 7.596, -15.385], [-1.004, 10.049, -15.343], [1.501, 5.002, -15.34], [-1.804, 3.419, -15.329], [-0.614, 0.853, -15.322], [-2.226, 12.528, -15.289], [-3.485, 15.012, -15.29], [-3.002, 5.915, -15.257], [-5.594, 10.813, -15.235], [-4.31, 8.372, -15.172], [0.117, 12.108, -13.926], [-4.541, 12.959, -13.917], [-1.971, 8.068, -13.887], [0.342, 2.931, -13.821], [1.253, 9.616, -13.818], [2.47, 7.042, -13.832], [-0.598, 5.597, -13.784], [-6.682, 8.668, -13.806], [-3.352, 10.437, -13.686], [-5.243, 6.308, -13.682], [-1.019, 10.273, -12.598], [-1.751, 3.656, -12.58], [1.477, 4.848, -12.561], [-3.391, 14.841, -12.537], [-0.589, 0.847, -12.485], [-4.149, 8.288, -12.242], [0.049, 7.649, -12.16], [-4.538, 4.787, -11.71], [-4.028, 11.926, -11.714], [-6.16, 8.42, -10.685], [-2.083, 8.128, -10.634], [2.021, 8.323, -10.646], [-6.07, 12.449, -10.401], [-2.486, 4.192, -10.379], [-2.189, 12.472, -10.23], [-6.161, 6.443, -8.898], [2.271, 6.31, -8.926], [-2.101, 10.183, -8.918], [1.887, 10.32, -8.915], [-6.317, 10.298, -8.876], [-1.982, 6.259, -8.832], [-0.088, 10.356, -7.242], [-4.099, 6.235, -7.277], [-4.192, 10.376, -7.306], [-4.057, 14.579, -7.255], [-0.112, 2.072, -7.331], [0.127, 6.236, -7.316], [0.0, 12.462, -5.92], [-4.154, 8.308, -5.92], [-4.154, 12.462, -5.92], [0.0, 0.0, -5.92], [0.0, 4.154, -5.92], [0.0, 8.308, -5.92], [-2.077, 12.462, -4.557], [-6.231, 8.308, -4.557], [2.077, 4.154, -4.557], [2.077, 8.308, -4.557], [-2.077, 4.154, -4.557], [-2.077, 8.308, -4.557], [-2.077, 10.385, -2.96], [-2.077, 14.54, -2.96], [-6.231, 10.385, -2.96], [2.077, 6.231, -2.96], [2.077, 10.385, -2.96], [-2.077, 6.231, -2.96], [0.0, 10.385, -1.363], [-4.154, 6.231, -1.363], [-4.154, 10.385, -1.363], [-4.154, 14.54, -1.363], [0.0, 2.077, -1.363], [0.0, 6.231, -1.363], [0.0, 12.462, 0.0], [-4.154, 8.308, 0.0], [-4.154, 12.462, 0.0], [0.0, 0.0, 0.0], [0.0, 4.154, 0.0], [0.0, 8.308, 0.0], [-2.077, 12.462, 1.363], [-6.231, 8.308, 1.363], [2.077, 4.154, 1.363], [2.077, 8.308, 1.363], [-2.077, 4.154, 1.363], [-2.077, 8.308, 1.363], [-2.077, 10.385, 2.96], [-2.077, 14.54, 2.96], [-6.231, 10.385, 2.96], [2.077, 6.231, 2.96], [2.077, 10.385, 2.96], [-2.077, 6.231, 2.96], [0.0, 10.385, 4.557], [-4.154, 6.231, 4.557], [-4.154, 10.385, 4.557], [-4.154, 14.54, 4.557], [0.0, 2.077, 4.557], [0.0, 6.231, 4.557], [0.0, 12.462, 5.92], [-4.154, 8.308, 5.92], [-4.154, 12.462, 5.92], [0.0, 0.0, 5.92], [0.0, 4.154, 5.92], [0.0, 8.308, 5.92], [-2.087, 12.455, 7.273], [-6.213, 8.41, 7.295], [2.064, 4.079, 7.306], [2.092, 8.269, 7.324], [-2.102, 4.126, 7.317], [-2.06, 8.319, 7.274], [-2.226, 14.61, 8.775], [-2.233, 6.244, 8.859], [-2.366, 10.371, 8.877], [2.092, 6.143, 8.886], [2.068, 10.341, 8.944], [-5.841, 10.413, 9.054], [-4.293, 6.881, 10.412], [-0.058, 6.235, 10.421], [-4.122, 13.942, 10.464], [-0.084, 10.58, 10.605], [0.164, 1.398, 10.572], [-0.976, 12.802, 10.999], [-0.668, 3.744, 11.061], [-3.974, 10.4, 11.098], [-6.366, 10.803, 12.189], [-3.06, 12.48, 12.326], [-1.735, 9.962, 12.464], [-4.965, 8.396, 12.424], [-2.653, 3.28, 12.452], [-0.457, 7.483, 12.476], [0.861, 5.104, 12.489], [2.856, 9.152, 12.487], [-4.334, 15.005, 12.583], [-3.759, 5.825, 12.596], [-7.3, 8.773, 13.608], [-1.47, 5.423, 13.729], [-0.776, 12.064, 13.836], [1.765, 7.15, 13.864], [-0.284, 2.963, 13.875], [-4.06, 10.394, 13.87], [-5.275, 12.77, 13.913], [-6.122, 6.266, 13.912], [0.547, 9.55, 13.959], [-2.749, 7.927, 13.978], [-2.983, 12.469, 15.289], [-2.565, 3.353, 15.309], [-5.093, 8.331, 15.299], [-6.367, 10.777, 15.324], [-3.805, 5.82, 15.312], [-4.251, 14.968, 15.308], [-1.741, 10.003, 15.339], [0.757, 4.996, 15.328], [2.858, 9.178, 15.326], [-0.504, 7.49, 15.368], [1.794, 7.087, 16.726], [-0.702, 12.065, 16.723], [-7.355, 8.729, 16.751], [-1.532, 5.409, 16.75], [-4.045, 10.403, 16.712], [0.568, 9.568, 16.678], [-6.102, 6.236, 16.678], [-0.307, 2.94, 16.719], [-2.8, 7.904, 16.702], [-5.282, 12.89, 16.656], [-1.747, 9.98, 18.151], [-4.235, 14.959, 18.14], [-2.591, 3.344, 18.168], [-5.06, 8.311, 18.137], [0.761, 5.011, 18.15], [-0.486, 7.489, 18.18], [-2.994, 12.471, 18.136], [2.817, 9.161, 18.154], [-3.822, 5.826, 18.146], [-6.314, 10.824, 18.15], [0.53, 9.576, 19.594], [-6.104, 6.224, 19.57], [-0.302, 2.948, 19.57], [-2.768, 7.89, 19.584], [-5.267, 12.906, 19.575], [-0.719, 12.048, 19.61], [-7.356, 8.744, 19.554], [-1.531, 5.415, 19.6], [-4.023, 10.383, 19.57], [1.79, 7.082, 19.61]]}, "structure_relaxed_in_r2scan": {"lattice_angstrom": [[4.154, 8.308, 0.0], [-8.308, 8.308, 0.0], [4.805, 1.201, 37.717]], "species": ["Pt", "Pt", "Pt", "Pt", "Pt", "Pt", "Pt", "Pt", "Pt", "Pt", "Pt", "Ti", "Ti", "Ti", "Pt", "Pt", "Ti", "Pt", "Pt", "Ti", "Pt", "Pt", "Pt", "Pt", "Pt", "Pt", "Pt", "Pt", "Pt", "Pt", "As", "Ga", "Ga", "As", "Ga", "Ga", "Ga", "Ga", "Ga", "As", "As", "As", "As", "As", "As", "In", "In", "In", "In", "In", "In", "As", "As", "As", "As", "As", "As", "Ga", "Ga", "Ga", "Ga", "Ga", "Ga", "As", "As", "As", "As", "As", "As", "In", "In", "In", "In", "In", "In", "As", "As", "As", "As", "As", "As", "Ga", "Ga", "Ga", "Ga", "Ga", "Ga", "As", "As", "As", "As", "As", "As", "In", "In", "In", "In", "In", "In", "As", "As", "As", "As", "As", "As", "Ga", "Ga", "Ga", "Ga", "Ga", "Ga", "As", "As", "As", "As", "As", "As", "In", "In", "In", "In", "In", "In", "As", "As", "As", "As", "As", "Ga", "Ga", "Ga", "Pt", "Pt", "Pt", "Pt", "Pt", "Pt", "Pt", "Pt", "Pt", "Pt", "Ti", "Ti", "Ti", "Ti", "Pt", "Ti", "Pt", "Pt", "Pt", "Pt", "Pt", "Pt", "Pt", "Pt", "Pt", "Pt", "Pt", "Pt", "Pt", "Pt", "Pt", "Pt", "Pt", "Pt", "Pt", "Ti", "Ti", "Ti", "Ti", "Ti", "Pt", "Pt", "Pt", "Pt", "Pt", "Pt", "Pt", "Pt", "Pt", "Pt", "Pt", "Pt", "Pt", "Pt", "Pt", "Ti", "Ti", "Ti", "Ti", "Ti"], "cartesian_positions_angstrom": [[-1.982, 7.951, -16.764], [0.106, 12.157, -16.74], [1.337, 9.651, -16.774], [2.578, 7.119, -16.783], [-4.509, 12.904, -16.739], [-0.73, 5.478, -16.718], [0.503, 2.969, -16.737], [-6.567, 8.794, -16.748], [-3.263, 10.416, -16.659], [-5.29, 6.334, -16.659], [0.334, 7.59, -15.362], [-0.961, 10.05, -15.37], [1.528, 5.03, -15.333], [-1.774, 3.432, -15.34], [-0.563, 0.874, -15.371], [-2.199, 12.528, -15.33], [-3.442, 15.003, -15.342], [-2.976, 5.923, -15.243], [-5.57, 10.81, -15.231], [-4.294, 8.38, -15.152], [0.122, 12.115, -13.944], [-4.505, 12.937, -13.936], [-1.933, 8.075, -13.91], [0.365, 2.938, -13.843], [1.343, 9.685, -13.887], [2.605, 7.068, -13.879], [-0.587, 5.604, -13.765], [-6.657, 8.659, -13.833], [-3.305, 10.444, -13.716], [-5.233, 6.293, -13.721], [-0.957, 10.209, -12.649], [-1.742, 3.672, -12.598], [1.525, 4.836, -12.592], [-3.392, 14.818, -12.591], [-0.573, 0.862, -12.477], [-4.152, 8.329, -12.237], [-0.168, 7.545, -12.0], [-4.517, 4.753, -11.706], [-4.029, 11.932, -11.707], [-6.184, 8.467, -10.686], [-2.172, 8.126, -10.524], [1.966, 8.297, -10.693], [-6.076, 12.454, -10.404], [-2.465, 4.173, -10.377], [-2.18, 12.472, -10.245], [-6.198, 6.46, -8.925], [2.257, 6.312, -8.938], [-2.096, 10.219, -8.878], [1.887, 10.288, -8.938], [-6.325, 10.312, -8.86], [-2.009, 6.216, -8.782], [-0.068, 10.36, -7.235], [-4.145, 6.229, -7.269], [-4.199, 10.382, -7.289], [-4.072, 14.578, -7.256], [-0.122, 2.071, -7.321], [0.129, 6.232, -7.302], [0.0, 12.462, -5.92], [-4.154, 8.308, -5.92], [-4.154, 12.462, -5.92], [0.0, 0.0, -5.92], [0.0, 4.154, -5.92], [0.0, 8.308, -5.92], [-2.077, 12.462, -4.557], [-6.231, 8.308, -4.557], [2.077, 4.154, -4.557], [2.077, 8.308, -4.557], [-2.077, 4.154, -4.557], [-2.077, 8.308, -4.557], [-2.077, 10.385, -2.96], [-2.077, 14.54, -2.96], [-6.231, 10.385, -2.96], [2.077, 6.231, -2.96], [2.077, 10.385, -2.96], [-2.077, 6.231, -2.96], [0.0, 10.385, -1.363], [-4.154, 6.231, -1.363], [-4.154, 10.385, -1.363], [-4.154, 14.54, -1.363], [0.0, 2.077, -1.363], [0.0, 6.231, -1.363], [0.0, 12.462, 0.0], [-4.154, 8.308, 0.0], [-4.154, 12.462, 0.0], [0.0, 0.0, 0.0], [0.0, 4.154, 0.0], [0.0, 8.308, 0.0], [-2.077, 12.462, 1.363], [-6.231, 8.308, 1.363], [2.077, 4.154, 1.363], [2.077, 8.308, 1.363], [-2.077, 4.154, 1.363], [-2.077, 8.308, 1.363], [-2.077, 10.385, 2.96], [-2.077, 14.54, 2.96], [-6.231, 10.385, 2.96], [2.077, 6.231, 2.96], [2.077, 10.385, 2.96], [-2.077, 6.231, 2.96], [0.0, 10.385, 4.557], [-4.154, 6.231, 4.557], [-4.154, 10.385, 4.557], [-4.154, 14.54, 4.557], [0.0, 2.077, 4.557], [0.0, 6.231, 4.557], [0.0, 12.462, 5.92], [-4.154, 8.308, 5.92], [-4.154, 12.462, 5.92], [0.0, 0.0, 5.92], [0.0, 4.154, 5.92], [0.0, 8.308, 5.92], [-2.082, 12.414, 7.276], [-6.212, 8.416, 7.311], [2.065, 4.081, 7.315], [2.098, 8.26, 7.293], [-2.1, 4.153, 7.289], [-2.058, 8.299, 7.271], [-2.114, 14.574, 8.773], [-2.168, 6.238, 8.896], [-2.343, 10.323, 8.93], [2.143, 6.16, 8.896], [2.093, 10.352, 8.875], [-5.891, 10.428, 9.107], [-4.246, 6.924, 10.42], [0.003, 6.288, 10.437], [-4.055, 14.005, 10.443], [-0.039, 10.58, 10.535], [0.112, 1.429, 10.543], [-0.924, 12.766, 11.015], [-0.721, 3.742, 11.028], [-3.994, 10.407, 11.11], [-6.382, 10.824, 12.212], [-3.048, 12.521, 12.333], [-1.728, 9.984, 12.417], [-5.016, 8.371, 12.442], [-2.665, 3.287, 12.462], [-0.476, 7.482, 12.481], [0.803, 5.066, 12.465], [2.835, 9.17, 12.478], [-4.303, 15.02, 12.575], [-3.776, 5.84, 12.598], [-7.325, 8.757, 13.648], [-1.512, 5.427, 13.745], [-0.78, 12.067, 13.849], [1.771, 7.148, 13.781], [-0.295, 2.949, 13.908], [-4.058, 10.413, 13.839], [-5.294, 12.818, 13.874], [-6.129, 6.268, 13.937], [0.521, 9.575, 13.941], [-2.76, 7.935, 13.946], [-3.009, 12.474, 15.268], [-2.578, 3.356, 15.314], [-5.095, 8.351, 15.271], [-6.359, 10.814, 15.306], [-3.81, 5.832, 15.31], [-4.277, 14.978, 15.3], [-1.75, 10.002, 15.33], [0.75, 5.019, 15.314], [2.822, 9.173, 15.32], [-0.502, 7.498, 15.339], [1.775, 7.095, 16.741], [-0.718, 12.076, 16.71], [-7.361, 8.748, 16.715], [-1.54, 5.422, 16.739], [-4.051, 10.412, 16.701], [0.547, 9.575, 16.68], [-6.12, 6.26, 16.658], [-0.308, 2.947, 16.678], [-2.793, 7.915, 16.668], [-5.293, 12.902, 16.649], [-1.759, 9.984, 18.142], [-4.239, 14.978, 18.124], [-2.601, 3.361, 18.169], [-5.064, 8.322, 18.115], [0.742, 5.011, 18.146], [-0.506, 7.492, 18.173], [-3.0, 12.485, 18.121], [2.817, 9.182, 18.142], [-3.839, 5.84, 18.135], [-6.325, 10.831, 18.138], [0.527, 9.579, 19.577], [-6.126, 6.246, 19.554], [-0.316, 2.957, 19.578], [-2.782, 7.893, 19.582], [-5.273, 12.921, 19.554], [-0.724, 12.054, 19.597], [-7.365, 8.753, 19.566], [-1.55, 5.424, 19.614], [-4.034, 10.404, 19.568], [1.783, 7.101, 19.589]]}}, {"contact_face": "(100)", "contact_strains_percent": [5.9, 5.9], "area_angstrom2": 69.0, "formula": "As40Ga20In24Pt44Ti12", "electron_barrier_eV": 0.19, "hole_barrier_eV": 0.33, "interface_energy_J_per_m2": 0.45, "k_mesh": [4, 4, 1], "largest_force_eV_per_angstrom": 0.114, "relaxation_settled": true, "thickest_mixed_layer_angstrom": 0.0, "contact_atoms": 56, "contact_atoms_over_3.6_angstrom_from_the_semiconductors": 40, "structure_from_the_learned_potential": {"lattice_angstrom": [[8.308, 0.0, 0.0], [0.0, 8.308, 0.0], [4.149, -0.043, 44.546]], "species": ["Pt", "Pt", "Pt", "Pt", "Ti", "Ti", "Ti", "Ti", "Pt", "Pt", "Pt", "Pt", "Pt", "Pt", "Pt", "Pt", "In", "In", "In", "In", "As", "As", "As", "As", "Ga", "Ga", "Ga", "Ga", "As", "As", "As", "As", "In", "In", "In", "In", "As", "As", "As", "As", "Ga", "Ga", "Ga", "Ga", "As", "As", "As", "As", "In", "In", "In", "In", "As", "As", "As", "As", "Ga", "Ga", "Ga", "Ga", "As", "As", "As", "As", "In", "In", "In", "In", "As", "As", "As", "As", "Ga", "Ga", "Ga", "Ga", "As", "As", "As", "As", "In", "In", "In", "In", "As", "As", "As", "As", "Ga", "Ga", "Ga", "Ga", "As", "As", "As", "As", "In", "In", "In", "In", "Pt", "Pt", "Pt", "Pt", "Pt", "Pt", "Pt", "Pt", "Ti", "Ti", "Ti", "Ti", "Pt", "Pt", "Pt", "Pt", "Pt", "Pt", "Pt", "Pt", "Pt", "Pt", "Pt", "Pt", "Ti", "Ti", "Ti", "Ti", "Pt", "Pt", "Pt", "Pt", "Pt", "Pt", "Pt", "Pt", "Pt", "Pt", "Pt", "Pt"], "cartesian_positions_angstrom": [[2.07, 2.094, -18.583], [6.225, 6.248, -18.583], [6.228, 2.091, -18.583], [2.074, 6.244, -18.583], [4.144, 4.193, -18.454], [8.303, 4.186, -18.454], [8.299, 0.038, -18.454], [4.15, 0.033, -18.454], [4.15, 2.115, -16.784], [8.304, 6.268, -16.784], [4.15, 6.27, -16.779], [8.304, 2.112, -16.779], [2.073, 0.024, -16.74], [6.227, 4.178, -16.74], [6.227, 0.024, -16.738], [2.073, 4.178, -16.737], [6.23, 6.254, -14.893], [6.227, 2.102, -14.892], [2.073, 6.256, -14.893], [2.076, 2.1, -14.892], [8.306, 2.084, -13.227], [4.152, 6.238, -13.228], [8.306, 6.238, -13.226], [4.152, 2.083, -13.225], [0.002, 0.007, -11.853], [8.311, 4.16, -11.853], [4.157, 4.161, -11.852], [4.157, 8.314, -11.853], [2.08, 4.159, -10.486], [2.08, 8.314, -10.487], [6.234, 0.006, -10.486], [6.234, 4.159, -10.486], [2.076, 2.083, -8.887], [2.076, 6.237, -8.887], [6.23, 6.237, -8.887], [6.23, 2.083, -8.886], [-0.001, 6.232, -7.285], [8.308, 2.078, -7.285], [4.153, 6.232, -7.285], [4.153, 2.078, -7.284], [0.0, 0.0, -5.92], [8.308, 4.154, -5.92], [4.154, 0.0, -5.92], [4.154, 4.154, -5.92], [6.231, 8.308, -4.557], [6.231, 4.154, -4.557], [2.077, 0.0, -4.557], [2.077, 4.154, -4.557], [6.231, 6.231, -2.96], [6.231, 2.077, -2.96], [2.077, 6.231, -2.96], [2.077, 2.077, -2.96], [0.0, 6.231, -1.363], [8.308, 2.077, -1.363], [4.154, 6.231, -1.363], [4.154, 2.077, -1.363], [0.0, 0.0, 0.0], [8.308, 4.154, 0.0], [4.154, 0.0, 0.0], [4.154, 4.154, 0.0], [6.231, 8.308, 1.363], [6.231, 4.154, 1.363], [2.077, 0.0, 1.363], [2.077, 4.154, 1.363], [6.231, 6.231, 2.96], [6.231, 2.077, 2.96], [2.077, 6.231, 2.96], [2.077, 2.077, 2.96], [0.0, 6.231, 4.557], [8.308, 2.077, 4.557], [4.154, 6.231, 4.557], [4.154, 2.077, 4.557], [0.0, 0.0, 5.92], [8.308, 4.154, 5.92], [4.154, 0.0, 5.92], [4.154, 4.154, 5.92], [6.232, 8.303, 7.286], [6.232, 4.149, 7.288], [2.077, -0.005, 7.286], [2.077, 4.149, 7.287], [2.074, 2.072, 8.888], [6.228, 6.227, 8.888], [2.074, 6.226, 8.888], [6.228, 2.071, 8.888], [8.306, 2.07, 10.487], [4.152, 2.07, 10.489], [4.152, 6.223, 10.487], [8.306, 6.223, 10.488], [4.153, 8.299, 11.852], [0.002, 8.301, 11.852], [4.156, 4.147, 11.854], [8.307, 4.145, 11.854], [2.077, 4.137, 13.226], [6.231, 8.291, 13.225], [2.077, 8.291, 13.232], [6.231, 4.137, 13.232], [2.067, 6.207, 14.897], [2.075, 2.063, 14.897], [6.229, 6.217, 14.897], [6.221, 2.053, 14.897], [4.144, 6.209, 16.744], [8.298, 2.055, 16.744], [8.298, 6.209, 16.755], [4.144, 2.054, 16.755], [6.217, 4.132, 16.783], [2.062, 8.287, 16.783], [2.064, 4.132, 16.799], [6.216, 8.286, 16.799], [4.149, 4.137, 18.459], [-0.005, 8.293, 18.459], [8.284, 4.121, 18.459], [4.13, 8.273, 18.459], [6.216, 6.203, 18.593], [6.228, 2.061, 18.593], [2.074, 6.215, 18.593], [2.062, 2.049, 18.593], [2.07, 4.132, 20.436], [2.07, 8.287, 20.444], [6.225, 4.132, 20.444], [6.224, 8.286, 20.435], [8.302, 6.207, 20.441], [8.302, 2.053, 20.448], [4.148, 6.21, 20.448], [4.148, 2.055, 20.441], [8.298, 4.136, 22.274], [8.29, 8.285, 22.274], [4.135, 4.131, 22.274], [4.144, 8.29, 22.274], [2.068, 6.206, 22.277], [2.07, 2.055, 22.277], [6.224, 6.209, 22.277], [6.222, 2.051, 22.277], [2.07, 4.13, 24.113], [2.069, 8.284, 24.109], [6.224, 4.13, 24.109], [6.223, 8.284, 24.113], [8.301, 6.21, 24.116], [8.301, 2.055, 24.116], [4.147, 6.21, 24.116], [4.147, 2.056, 24.116]]}, "structure_relaxed_in_r2scan": {"lattice_angstrom": [[8.308, 0.0, 0.0], [0.0, 8.308, 0.0], [4.151, -0.022, 44.383]], "species": ["Pt", "Pt", "Pt", "Pt", "Ti", "Ti", "Ti", "Ti", "Pt", "Pt", "Pt", "Pt", "Pt", "Pt", "Pt", "Pt", "In", "In", "In", "In", "As", "As", "As", "As", "Ga", "Ga", "Ga", "Ga", "As", "As", "As", "As", "In", "In", "In", "In", "As", "As", "As", "As", "Ga", "Ga", "Ga", "Ga", "As", "As", "As", "As", "In", "In", "In", "In", "As", "As", "As", "As", "Ga", "Ga", "Ga", "Ga", "As", "As", "As", "As", "In", "In", "In", "In", "As", "As", "As", "As", "Ga", "Ga", "Ga", "Ga", "As", "As", "As", "As", "In", "In", "In", "In", "As", "As", "As", "As", "Ga", "Ga", "Ga", "Ga", "As", "As", "As", "As", "In", "In", "In", "In", "Pt", "Pt", "Pt", "Pt", "Pt", "Pt", "Pt", "Pt", "Ti", "Ti", "Ti", "Ti", "Pt", "Pt", "Pt", "Pt", "Pt", "Pt", "Pt", "Pt", "Pt", "Pt", "Pt", "Pt", "Ti", "Ti", "Ti", "Ti", "Pt", "Pt", "Pt", "Pt", "Pt", "Pt", "Pt", "Pt", "Pt", "Pt", "Pt", "Pt"], "cartesian_positions_angstrom": [[2.071, 2.184, -18.565], [6.225, 6.338, -18.565], [6.239, 1.984, -18.564], [2.085, 6.139, -18.564], [4.032, 4.166, -18.436], [8.414, 4.152, -18.433], [8.187, 0.012, -18.436], [4.26, -0.002, -18.433], [4.153, 2.081, -16.793], [8.307, 6.235, -16.793], [4.154, 6.234, -16.777], [8.308, 2.081, -16.776], [2.074, 0.006, -16.829], [6.228, 4.16, -16.829], [6.228, 0.006, -16.651], [2.074, 4.16, -16.651], [6.236, 6.182, -14.888], [6.225, 2.138, -14.889], [2.071, 6.292, -14.889], [2.082, 2.028, -14.888], [8.308, 2.08, -13.232], [4.154, 6.234, -13.234], [8.307, 6.234, -13.224], [4.154, 2.08, -13.224], [-0.015, 0.005, -11.872], [8.322, 4.155, -11.872], [4.139, 4.159, -11.874], [4.167, 8.309, -11.874], [2.077, 4.16, -10.491], [2.077, 8.316, -10.516], [6.229, 0.006, -10.493], [6.229, 4.16, -10.518], [2.075, 2.075, -8.896], [2.076, 6.244, -8.897], [6.231, 6.229, -8.897], [6.232, 2.089, -8.898], [-0.0, 6.232, -7.29], [8.307, 2.078, -7.288], [4.154, 6.232, -7.29], [4.155, 2.078, -7.291], [0.0, 0.0, -5.92], [8.308, 4.154, -5.92], [4.154, 0.0, -5.92], [4.154, 4.154, -5.92], [6.231, 8.308, -4.557], [6.231, 4.154, -4.557], [2.077, 0.0, -4.557], [2.077, 4.154, -4.557], [6.231, 6.231, -2.96], [6.231, 2.077, -2.96], [2.077, 6.231, -2.96], [2.077, 2.077, -2.96], [0.0, 6.231, -1.363], [8.308, 2.077, -1.363], [4.154, 6.231, -1.363], [4.154, 2.077, -1.363], [0.0, 0.0, 0.0], [8.308, 4.154, 0.0], [4.154, 0.0, 0.0], [4.154, 4.154, 0.0], [6.231, 8.308, 1.363], [6.231, 4.154, 1.363], [2.077, 0.0, 1.363], [2.077, 4.154, 1.363], [6.231, 6.231, 2.96], [6.231, 2.077, 2.96], [2.077, 6.231, 2.96], [2.077, 2.077, 2.96], [0.0, 6.231, 4.557], [8.308, 2.077, 4.557], [4.154, 6.231, 4.557], [4.154, 2.077, 4.557], [0.0, 0.0, 5.92], [8.308, 4.154, 5.92], [4.154, 0.0, 5.92], [4.154, 4.154, 5.92], [6.231, 8.307, 7.293], [6.231, 4.154, 7.298], [2.076, -0.001, 7.299], [2.076, 4.154, 7.288], [2.074, 2.082, 8.902], [6.228, 6.234, 8.905], [2.075, 6.222, 8.903], [6.229, 2.071, 8.904], [8.307, 2.071, 10.514], [4.15, 2.071, 10.512], [4.15, 6.228, 10.515], [8.307, 6.228, 10.513], [4.134, 8.304, 11.885], [0.016, 8.302, 11.885], [4.172, 4.147, 11.881], [8.287, 4.149, 11.881], [2.076, 4.145, 13.191], [6.23, 8.298, 13.196], [2.075, 8.298, 13.283], [6.23, 4.144, 13.284], [2.078, 6.149, 14.899], [2.069, 2.137, 14.898], [6.223, 6.292, 14.899], [6.233, 1.994, 14.9], [4.151, 6.219, 16.756], [8.305, 2.065, 16.756], [8.304, 6.219, 16.742], [4.15, 2.065, 16.742], [6.228, 4.141, 16.681], [2.074, 8.295, 16.681], [2.074, 4.14, 16.902], [6.228, 8.294, 16.902], [4.264, 4.133, 18.44], [0.11, 8.288, 18.44], [8.19, 4.152, 18.441], [4.036, 8.306, 18.442], [6.234, 6.119, 18.571], [6.219, 2.158, 18.57], [2.065, 6.312, 18.57], [2.081, 1.965, 18.571], [2.071, 4.138, 20.268], [2.074, 8.292, 20.493], [6.228, 4.138, 20.493], [6.224, 8.293, 20.268], [8.304, 6.219, 20.395], [8.304, 2.062, 20.379], [4.15, 6.219, 20.379], [4.15, 2.066, 20.394], [8.442, 4.135, 22.197], [8.163, 8.305, 22.197], [4.009, 4.15, 22.197], [4.288, 8.288, 22.197], [2.081, 6.111, 22.196], [2.066, 2.166, 22.196], [6.22, 6.32, 22.196], [6.235, 1.957, 22.196], [2.07, 4.139, 24.122], [2.069, 8.293, 23.894], [6.224, 4.139, 23.894], [6.224, 8.293, 24.122], [8.305, 6.216, 24.003], [8.305, 2.062, 24.017], [4.151, 6.216, 24.017], [4.151, 2.063, 24.002]]}}, {"contact_face": "(110)", "contact_strains_percent": [5.9, -0.1], "area_angstrom2": 69.0, "formula": "As35Ga21In16Pt52Ti15", "electron_barrier_eV": -0.06, "hole_barrier_eV": 0.58, "interface_energy_J_per_m2": 1.04, "rough_electron_barriers_at_the_semiconductors_upper_and_lower_faces_from_the_field_in_its_middle_eV": [-0.16, 0.04], "depth_of_the_deepest_atom_whose_bonding_differs_from_the_bulks_angstrom": 4.3, "k_mesh": [4, 2, 1], "largest_force_eV_per_angstrom": 0.039, "relaxation_settled": true, "thickest_mixed_layer_angstrom": 1.2, "contact_atoms": 67, "contact_atoms_over_3.6_angstrom_from_the_semiconductors": 44, "structure_from_the_learned_potential": {"lattice_angstrom": [[4.154, 4.154, 0.0], [-8.308, 8.308, 0.0], [3.595, -1.528, 41.549]], "species": ["Pt", "Pt", "Pt", "Pt", "Pt", "Pt", "Pt", "Ti", "Pt", "Ti", "Pt", "Ti", "Pt", "Pt", "Pt", "Pt", "Pt", "Pt", "As", "As", "Ga", "As", "Ga", "Ga", "Ga", "As", "As", "As", "As", "In", "In", "In", "In", "As", "As", "As", "As", "Ga", "Ga", "Ga", "Ga", "As", "As", "As", "As", "In", "In", "In", "In", "As", "As", "As", "As", "Ga", "Ga", "Ga", "Ga", "As", "As", "As", "As", "In", "In", "In", "In", "As", "As", "As", "As", "Ga", "Ga", "Ga", "Ga", "As", "As", "As", "As", "In", "In", "In", "In", "As", "As", "As", "Pt", "As", "Ga", "Ga", "Ga", "Ga", "Ga", "Pt", "Pt", "Pt", "Pt", "Pt", "Pt", "Ti", "Pt", "Pt", "Ti", "Pt", "Ti", "Pt", "Pt", "Pt", "Pt", "Pt", "Pt", "Ti", "Ti", "Ti", "Pt", "Pt", "Pt", "Pt", "Pt", "Pt", "Pt", "Pt", "Pt", "Ti", "Ti", "Ti", "Pt", "Pt", "Pt", "Pt", "Pt", "Pt", "Pt", "Pt", "Pt", "Ti", "Ti", "Ti", "Pt", "Pt", "Pt"], "cartesian_positions_angstrom": [[-4.363, 4.522, -16.909], [-2.26, 6.6, -16.937], [0.535, 3.77, -16.902], [-1.554, 1.761, -16.882], [-7.073, 7.234, -16.853], [-5.068, 9.374, -16.842], [0.125, 6.213, -15.623], [-1.932, 4.214, -15.608], [2.975, 3.542, -15.544], [0.8, 1.266, -15.501], [-2.656, 8.92, -15.526], [-4.619, 7.005, -15.469], [-4.298, 4.358, -14.176], [0.454, 3.894, -14.187], [-1.631, 1.958, -14.17], [-2.278, 6.417, -14.198], [-7.127, 7.195, -14.095], [-5.019, 9.427, -14.09], [1.167, 1.873, -12.996], [-4.997, 6.371, -12.991], [-1.737, 4.28, -12.87], [1.011, 5.399, -12.334], [-0.304, 7.736, -11.839], [-4.269, 8.51, -11.894], [-7.984, 8.061, -11.913], [2.368, 4.182, -10.634], [-2.38, 4.14, -10.522], [-2.259, 8.276, -10.502], [-6.148, 8.289, -10.307], [-1.991, 2.07, -8.949], [-2.141, 6.203, -8.904], [2.045, 2.137, -8.893], [-2.043, 10.32, -8.831], [0.017, 6.213, -7.363], [-4.146, 6.209, -7.239], [-4.166, 10.398, -7.297], [0.002, 2.106, -7.272], [0.0, 8.308, -5.92], [-4.154, 8.308, -5.92], [0.0, 0.0, -5.92], [0.0, 4.154, -5.92], [-2.077, 8.308, -4.557], [-6.231, 8.308, -4.557], [2.077, 4.154, -4.557], [-2.077, 4.154, -4.557], [-2.077, 6.231, -2.96], [-6.231, 6.231, -2.96], [2.077, 2.077, -2.96], [2.077, 6.231, -2.96], [0.0, 6.231, -1.363], [-4.154, 6.231, -1.363], [-4.154, 10.385, -1.363], [0.0, 2.077, -1.363], [0.0, 8.308, 0.0], [-4.154, 8.308, 0.0], [0.0, 0.0, 0.0], [0.0, 4.154, 0.0], [-2.077, 8.308, 1.363], [-6.231, 8.308, 1.363], [2.077, 4.154, 1.363], [-2.077, 4.154, 1.363], [-2.077, 6.231, 2.96], [-6.231, 6.231, 2.96], [2.077, 2.077, 2.96], [2.077, 6.231, 2.96], [0.0, 6.231, 4.557], [-4.154, 6.231, 4.557], [-4.154, 10.385, 4.557], [0.0, 2.077, 4.557], [0.0, 8.308, 5.92], [-4.154, 8.308, 5.92], [0.0, 0.0, 5.92], [0.0, 4.154, 5.92], [-2.087, 8.279, 7.238], [-6.254, 8.354, 7.267], [2.106, 4.248, 7.363], [-2.058, 4.087, 7.352], [-2.099, 10.381, 8.762], [2.068, 2.128, 8.856], [-2.123, 6.229, 8.846], [-1.937, 2.104, 9.155], [-0.105, 6.346, 10.495], [-4.219, 6.281, 10.434], [-3.835, 9.828, 10.761], [-6.259, 10.028, 11.363], [-0.407, 1.936, 11.472], [-7.059, 7.684, 11.776], [-0.207, 8.437, 11.809], [2.561, 3.975, 12.204], [-3.762, 7.84, 12.408], [-0.993, 5.331, 12.54], [-4.294, 10.681, 13.705], [-0.848, 3.046, 13.708], [-3.334, 5.572, 13.757], [-1.51, 7.723, 13.789], [-5.982, 8.484, 13.803], [1.217, 5.082, 13.876], [1.572, 2.629, 14.889], [-0.315, 0.629, 15.094], [-5.94, 6.038, 15.134], [-3.778, 8.157, 15.169], [-3.239, 3.273, 15.252], [-1.099, 5.39, 15.242], [-4.208, 10.613, 16.431], [-0.731, 2.985, 16.453], [-3.541, 5.748, 16.52], [-6.266, 8.494, 16.48], [-1.461, 7.82, 16.537], [1.404, 5.061, 16.563], [-0.344, 0.569, 17.798], [-3.166, 3.29, 17.84], [-5.992, 6.1, 17.778], [1.682, 2.615, 17.806], [-1.098, 5.382, 17.872], [-3.863, 8.183, 17.857], [-6.271, 8.525, 19.212], [-0.746, 2.956, 19.194], [-3.51, 5.753, 19.243], [-4.205, 10.609, 19.184], [1.323, 5.022, 19.243], [-1.448, 7.812, 19.256], [1.664, 2.61, 20.541], [-1.081, 5.425, 20.6], [-3.868, 8.145, 20.592], [-0.39, 0.553, 20.566], [-3.17, 3.316, 20.584], [-5.939, 6.096, 20.574], [-4.208, 10.582, 21.914], [1.334, 5.043, 21.922], [-1.432, 7.842, 21.966], [-6.28, 8.515, 21.93], [-0.745, 2.982, 21.916], [-3.518, 5.729, 21.956], [-0.392, 0.542, 23.311], [-3.206, 3.291, 23.344], [-5.91, 6.135, 23.353], [1.677, 2.627, 23.283], [-1.095, 5.409, 23.296], [-3.861, 8.147, 23.293]]}, "structure_relaxed_in_r2scan": {"lattice_angstrom": [[4.154, 4.154, 0.0], [-8.308, 8.308, 0.0], [3.601, -1.549, 41.519]], "species": ["Pt", "Pt", "Pt", "Pt", "Pt", "Pt", "Pt", "Ti", "Pt", "Ti", "Pt", "Ti", "Pt", "Pt", "Pt", "Pt", "Pt", "Pt", "As", "As", "Ga", "As", "Ga", "Ga", "Ga", "As", "As", "As", "As", "In", "In", "In", "In", "As", "As", "As", "As", "Ga", "Ga", "Ga", "Ga", "As", "As", "As", "As", "In", "In", "In", "In", "As", "As", "As", "As", "Ga", "Ga", "Ga", "Ga", "As", "As", "As", "As", "In", "In", "In", "In", "As", "As", "As", "As", "Ga", "Ga", "Ga", "Ga", "As", "As", "As", "As", "In", "In", "In", "In", "As", "As", "As", "Pt", "As", "Ga", "Ga", "Ga", "Ga", "Ga", "Pt", "Pt", "Pt", "Pt", "Pt", "Pt", "Ti", "Pt", "Pt", "Ti", "Pt", "Ti", "Pt", "Pt", "Pt", "Pt", "Pt", "Pt", "Ti", "Ti", "Ti", "Pt", "Pt", "Pt", "Pt", "Pt", "Pt", "Pt", "Pt", "Pt", "Ti", "Ti", "Ti", "Pt", "Pt", "Pt", "Pt", "Pt", "Pt", "Pt", "Pt", "Pt", "Ti", "Ti", "Ti", "Pt", "Pt", "Pt"], "cartesian_positions_angstrom": [[-4.363, 4.52, -16.909], [-2.256, 6.619, -16.915], [0.514, 3.806, -16.891], [-1.566, 1.77, -16.885], [-7.102, 7.26, -16.856], [-5.049, 9.387, -16.839], [0.136, 6.246, -15.58], [-1.965, 4.206, -15.586], [2.974, 3.552, -15.529], [0.79, 1.324, -15.573], [-2.667, 8.963, -15.507], [-4.622, 7.008, -15.545], [-4.331, 4.433, -14.198], [0.474, 3.872, -14.193], [-1.592, 1.925, -14.164], [-2.274, 6.468, -14.166], [-7.089, 7.256, -14.114], [-5.043, 9.461, -14.082], [1.11, 1.812, -12.99], [-4.892, 6.486, -13.026], [-1.721, 4.321, -12.873], [1.036, 5.362, -12.315], [-0.438, 7.551, -11.973], [-4.308, 8.598, -11.816], [-7.958, 7.976, -11.851], [2.387, 4.146, -10.59], [-2.485, 4.126, -10.578], [-2.253, 8.301, -10.503], [-6.15, 8.272, -10.235], [-1.985, 2.094, -8.979], [-2.14, 6.182, -8.95], [2.035, 2.136, -8.85], [-2.013, 10.282, -8.789], [0.018, 6.212, -7.371], [-4.11, 6.208, -7.226], [-4.158, 10.393, -7.278], [-0.016, 2.105, -7.258], [0.0, 8.308, -5.92], [-4.154, 8.308, -5.92], [0.0, 0.0, -5.92], [0.0, 4.154, -5.92], [-2.077, 8.308, -4.557], [-6.231, 8.308, -4.557], [2.077, 4.154, -4.557], [-2.077, 4.154, -4.557], [-2.077, 6.231, -2.96], [-6.231, 6.231, -2.96], [2.077, 2.077, -2.96], [2.077, 6.231, -2.96], [0.0, 6.231, -1.363], [-4.154, 6.231, -1.363], [-4.154, 10.385, -1.363], [0.0, 2.077, -1.363], [0.0, 8.308, 0.0], [-4.154, 8.308, 0.0], [0.0, 0.0, 0.0], [0.0, 4.154, 0.0], [-2.077, 8.308, 1.363], [-6.231, 8.308, 1.363], [2.077, 4.154, 1.363], [-2.077, 4.154, 1.363], [-2.077, 6.231, 2.96], [-6.231, 6.231, 2.96], [2.077, 2.077, 2.96], [2.077, 6.231, 2.96], [0.0, 6.231, 4.557], [-4.154, 6.231, 4.557], [-4.154, 10.385, 4.557], [0.0, 2.077, 4.557], [0.0, 8.308, 5.92], [-4.154, 8.308, 5.92], [0.0, 0.0, 5.92], [0.0, 4.154, 5.92], [-2.084, 8.275, 7.221], [-6.25, 8.365, 7.269], [2.104, 4.256, 7.345], [-2.072, 4.09, 7.346], [-2.097, 10.371, 8.757], [2.06, 2.153, 8.875], [-2.145, 6.235, 8.856], [-1.918, 2.1, 9.167], [-0.105, 6.323, 10.476], [-4.243, 6.298, 10.46], [-3.815, 9.855, 10.774], [-6.248, 10.015, 11.386], [-0.393, 1.908, 11.454], [-7.053, 7.693, 11.784], [-0.175, 8.409, 11.783], [2.574, 3.979, 12.217], [-3.741, 7.902, 12.412], [-0.975, 5.325, 12.544], [-4.282, 10.66, 13.72], [-0.841, 3.019, 13.694], [-3.347, 5.617, 13.725], [-1.473, 7.736, 13.778], [-6.007, 8.495, 13.813], [1.21, 5.08, 13.886], [1.561, 2.637, 14.836], [-0.333, 0.618, 15.102], [-5.932, 6.04, 15.103], [-3.781, 8.158, 15.156], [-3.224, 3.304, 15.196], [-1.112, 5.389, 15.206], [-4.191, 10.593, 16.439], [-0.734, 2.992, 16.44], [-3.546, 5.75, 16.5], [-6.267, 8.487, 16.474], [-1.449, 7.828, 16.525], [1.402, 5.076, 16.556], [-0.358, 0.561, 17.767], [-3.156, 3.302, 17.799], [-5.975, 6.113, 17.748], [1.682, 2.62, 17.792], [-1.094, 5.382, 17.845], [-3.866, 8.174, 17.848], [-6.278, 8.519, 19.198], [-0.752, 2.957, 19.178], [-3.51, 5.748, 19.22], [-4.214, 10.609, 19.175], [1.311, 5.03, 19.229], [-1.444, 7.808, 19.231], [1.671, 2.628, 20.506], [-1.089, 5.41, 20.564], [-3.86, 8.15, 20.556], [-0.398, 0.55, 20.55], [-3.168, 3.323, 20.573], [-5.942, 6.087, 20.554], [-4.208, 10.588, 21.904], [1.339, 5.05, 21.912], [-1.428, 7.834, 21.942], [-6.288, 8.502, 21.916], [-0.735, 2.976, 21.895], [-3.522, 5.741, 21.933], [-0.394, 0.539, 23.282], [-3.186, 3.308, 23.325], [-5.936, 6.114, 23.322], [1.677, 2.629, 23.283], [-1.096, 5.397, 23.279], [-3.847, 8.17, 23.284]]}}, {"contact_face": "(210)", "contact_strains_percent": [5.9, -5.2], "area_angstrom2": 69.0, "formula": "As36Ga23In20Pt47Ti14", "electron_barrier_eV": -0.15, "hole_barrier_eV": 0.67, "interface_energy_J_per_m2": 0.81, "rough_electron_barriers_at_the_semiconductors_upper_and_lower_faces_from_the_field_in_its_middle_eV": [-0.27, -0.03], "depth_of_the_deepest_atom_whose_bonding_differs_from_the_bulks_angstrom": 4.2, "k_mesh": [4, 4, 1], "largest_force_eV_per_angstrom": 0.113, "relaxation_settled": true, "thickest_mixed_layer_angstrom": 1.3, "contact_atoms": 61, "contact_atoms_over_3.6_angstrom_from_the_semiconductors": 36, "structure_from_the_learned_potential": {"lattice_angstrom": [[8.308, 0.0, 0.0], [0.0, 8.308, 0.0], [2.175, -0.376, 42.173]], "species": ["Ti", "Ti", "Pt", "Pt", "Pt", "Pt", "Pt", "Pt", "Ti", "Ti", "Pt", "Pt", "Pt", "Pt", "Pt", "Pt", "In", "In", "Ga", "Ga", "In", "In", "As", "As", "As", "As", "Ga", "Ga", "Ga", "Ga", "As", "As", "As", "As", "In", "In", "In", "In", "As", "As", "As", "As", "Ga", "Ga", "Ga", "Ga", "As", "As", "As", "As", "In", "In", "In", "In", "As", "As", "As", "As", "Ga", "Ga", "Ga", "Ga", "As", "As", "As", "As", "In", "In", "In", "In", "As", "As", "As", "As", "Ga", "Ga", "Ga", "Ga", "As", "As", "As", "As", "In", "In", "In", "In", "As", "As", "As", "As", "Pt", "Ga", "Ga", "Ga", "Ga", "Ga", "Pt", "Pt", "Pt", "Pt", "Pt", "Pt", "Ti", "Ti", "Pt", "Pt", "Pt", "Pt", "Pt", "Pt", "Ti", "Ti", "Pt", "Pt", "Pt", "Pt", "Pt", "Pt", "Ti", "Ti", "Pt", "Pt", "Pt", "Pt", "Pt", "Pt", "Ti", "Ti", "Pt", "Pt", "Pt", "Pt", "Pt", "Pt", "Ti", "Ti", "Pt", "Pt", "Pt", "Pt"], "cartesian_positions_angstrom": [[8.208, 4.846, -18.977], [4.054, 4.854, -19.024], [1.981, 0.684, -19.101], [6.136, 0.684, -19.101], [8.217, 7.358, -18.252], [4.063, 7.353, -18.241], [6.13, 3.171, -18.198], [1.965, 3.171, -18.197], [8.217, 1.567, -17.478], [4.064, 1.562, -17.466], [1.976, 5.704, -17.439], [6.135, 5.704, -17.438], [8.213, 3.967, -16.481], [4.058, 3.97, -16.507], [2.009, 8.297, -16.447], [6.164, 8.297, -16.447], [2.013, 2.489, -15.175], [6.164, 2.489, -15.174], [4.091, 8.192, -15.094], [8.246, 8.205, -15.093], [2.101, 5.82, -14.831], [6.264, 5.821, -14.83], [4.116, 2.104, -13.375], [8.271, 2.102, -13.371], [4.19, 6.221, -13.188], [0.036, 6.224, -13.181], [4.181, 0.078, -11.859], [0.027, 0.08, -11.852], [4.13, 4.069, -11.835], [8.284, 4.07, -11.833], [6.253, 0.021, -10.508], [2.103, 0.022, -10.507], [2.058, 4.14, -10.486], [6.21, 4.141, -10.486], [6.229, 6.243, -8.899], [2.074, 6.243, -8.899], [2.08, 2.072, -8.866], [6.234, 2.072, -8.866], [-0.002, 6.234, -7.303], [8.31, 2.076, -7.284], [4.152, 6.233, -7.304], [4.157, 2.076, -7.285], [0.0, 0.0, -5.92], [8.308, 4.154, -5.92], [4.154, 0.0, -5.92], [4.154, 4.154, -5.92], [6.231, 8.308, -4.557], [6.231, 4.154, -4.557], [2.077, 0.0, -4.557], [2.077, 4.154, -4.557], [6.231, 6.231, -2.96], [6.231, 2.077, -2.96], [2.077, 6.231, -2.96], [2.077, 2.077, -2.96], [0.0, 6.231, -1.363], [8.308, 2.077, -1.363], [4.154, 6.231, -1.363], [4.154, 2.077, -1.363], [0.0, 0.0, 0.0], [8.308, 4.154, 0.0], [4.154, 0.0, 0.0], [4.154, 4.154, 0.0], [6.231, 8.308, 1.363], [6.231, 4.154, 1.363], [2.077, 0.0, 1.363], [2.077, 4.154, 1.363], [6.231, 6.231, 2.96], [6.231, 2.077, 2.96], [2.077, 6.231, 2.96], [2.077, 2.077, 2.96], [0.0, 6.231, 4.557], [8.308, 2.077, 4.557], [4.154, 6.231, 4.557], [4.154, 2.077, 4.557], [0.0, 0.0, 5.92], [8.308, 4.154, 5.92], [4.154, 0.0, 5.92], [4.154, 4.154, 5.92], [6.232, 8.248, 7.352], [6.231, 4.122, 7.24], [2.076, -0.027, 7.322], [2.077, 4.213, 7.3], [2.076, 2.099, 8.822], [6.232, 2.092, 8.849], [6.232, 6.092, 8.924], [2.075, 6.254, 8.994], [4.136, 2.214, 10.388], [0.019, 2.215, 10.391], [4.405, 6.402, 10.914], [8.05, 6.407, 10.915], [2.072, 5.766, 11.62], [4.758, 0.364, 11.835], [7.693, 0.367, 11.837], [4.18, 3.265, 12.607], [8.259, 3.266, 12.608], [2.071, 7.809, 12.921], [4.288, 5.671, 13.313], [8.162, 5.673, 13.313], [6.223, 1.768, 13.394], [2.068, 2.011, 13.486], [0.036, 0.052, 14.24], [4.106, 0.052, 14.24], [2.07, 4.477, 14.215], [6.223, 4.265, 14.381], [4.206, 2.586, 15.204], [8.245, 2.586, 15.206], [6.225, 6.792, 15.082], [2.071, 6.824, 15.415], [4.147, 5.141, 15.974], [-0.01, 5.141, 15.975], [6.226, 0.969, 16.013], [2.071, 1.04, 15.965], [-0.082, 7.667, 16.923], [4.226, 7.666, 16.923], [6.226, 3.507, 16.948], [2.072, 3.522, 16.884], [0.016, 1.866, 17.827], [4.126, 1.865, 17.825], [6.226, 6.05, 17.721], [2.074, 6.003, 17.89], [-0.004, 4.388, 18.652], [4.151, 4.388, 18.652], [6.228, 0.23, 18.701], [2.074, 0.22, 18.665], [0.015, 6.885, 19.545], [4.129, 6.885, 19.544], [6.228, 2.728, 19.576], [2.072, 2.734, 19.509], [-0.009, 1.078, 20.437], [4.159, 1.078, 20.436], [6.228, 5.248, 20.4], [2.074, 5.21, 20.457], [-0.022, 3.591, 21.289], [4.166, 3.59, 21.289], [6.229, 7.728, 21.353], [2.074, 7.73, 21.323], [-0.004, 6.109, 22.15], [4.155, 6.109, 22.15], [6.228, 1.962, 22.197], [2.074, 1.967, 22.173]]}, "structure_relaxed_in_r2scan": {"lattice_angstrom": [[8.308, 0.0, 0.0], [0.0, 8.308, 0.0], [2.188, -0.341, 42.206]], "species": ["Ti", "Ti", "Pt", "Pt", "Pt", "Pt", "Pt", "Pt", "Ti", "Ti", "Pt", "Pt", "Pt", "Pt", "Pt", "Pt", "In", "In", "Ga", "Ga", "In", "In", "As", "As", "As", "As", "Ga", "Ga", "Ga", "Ga", "As", "As", "As", "As", "In", "In", "In", "In", "As", "As", "As", "As", "Ga", "Ga", "Ga", "Ga", "As", "As", "As", "As", "In", "In", "In", "In", "As", "As", "As", "As", "Ga", "Ga", "Ga", "Ga", "As", "As", "As", "As", "In", "In", "In", "In", "As", "As", "As", "As", "Ga", "Ga", "Ga", "Ga", "As", "As", "As", "As", "In", "In", "In", "In", "As", "As", "As", "As", "Pt", "Ga", "Ga", "Ga", "Ga", "Ga", "Pt", "Pt", "Pt", "Pt", "Pt", "Pt", "Ti", "Ti", "Pt", "Pt", "Pt", "Pt", "Pt", "Pt", "Ti", "Ti", "Pt", "Pt", "Pt", "Pt", "Pt", "Pt", "Ti", "Ti", "Pt", "Pt", "Pt", "Pt", "Pt", "Pt", "Ti", "Ti", "Pt", "Pt", "Pt", "Pt", "Pt", "Pt", "Ti", "Ti", "Pt", "Pt", "Pt", "Pt"], "cartesian_positions_angstrom": [[8.192, 4.877, -19.012], [4.038, 4.875, -19.046], [1.965, 0.713, -19.137], [6.121, 0.713, -19.137], [8.198, 7.4, -18.309], [4.044, 7.396, -18.304], [6.122, 3.216, -18.284], [1.941, 3.216, -18.284], [8.2, 1.646, -17.515], [4.047, 1.641, -17.502], [1.962, 5.745, -17.514], [6.113, 5.745, -17.512], [8.206, 4.015, -16.469], [4.05, 4.01, -16.494], [1.985, 8.301, -16.508], [6.144, 8.301, -16.508], [1.999, 2.501, -15.224], [6.155, 2.502, -15.224], [4.068, 8.154, -15.178], [8.222, 8.183, -15.165], [2.108, 5.711, -14.891], [6.285, 5.716, -14.89], [4.128, 2.052, -13.351], [8.283, 2.044, -13.343], [4.212, 6.255, -13.209], [0.058, 6.26, -13.193], [4.21, 0.068, -11.792], [0.056, 0.07, -11.779], [4.13, 4.064, -11.875], [8.284, 4.066, -11.874], [6.276, -0.002, -10.431], [2.128, -0.002, -10.431], [2.058, 4.136, -10.504], [6.211, 4.136, -10.504], [6.234, 6.209, -8.886], [2.081, 6.209, -8.886], [2.085, 2.08, -8.869], [6.237, 2.08, -8.87], [0.003, 6.222, -7.283], [8.314, 2.082, -7.274], [4.157, 6.222, -7.282], [4.16, 2.083, -7.272], [0.0, 0.0, -5.92], [8.308, 4.154, -5.92], [4.154, 0.0, -5.92], [4.154, 4.154, -5.92], [6.231, 8.308, -4.557], [6.231, 4.154, -4.557], [2.077, 0.0, -4.557], [2.077, 4.154, -4.557], [6.231, 6.231, -2.96], [6.231, 2.077, -2.96], [2.077, 6.231, -2.96], [2.077, 2.077, -2.96], [0.0, 6.231, -1.363], [8.308, 2.077, -1.363], [4.154, 6.231, -1.363], [4.154, 2.077, -1.363], [0.0, 0.0, 0.0], [8.308, 4.154, 0.0], [4.154, 0.0, 0.0], [4.154, 4.154, 0.0], [6.231, 8.308, 1.363], [6.231, 4.154, 1.363], [2.077, 0.0, 1.363], [2.077, 4.154, 1.363], [6.231, 6.231, 2.96], [6.231, 2.077, 2.96], [2.077, 6.231, 2.96], [2.077, 2.077, 2.96], [0.0, 6.231, 4.557], [8.308, 2.077, 4.557], [4.154, 6.231, 4.557], [4.154, 2.077, 4.557], [0.0, 0.0, 5.92], [8.308, 4.154, 5.92], [4.154, 0.0, 5.92], [4.154, 4.154, 5.92], [6.231, 8.254, 7.345], [6.231, 4.136, 7.239], [2.077, -0.017, 7.321], [2.077, 4.209, 7.288], [2.075, 2.111, 8.845], [6.229, 2.104, 8.856], [6.23, 6.099, 8.949], [2.075, 6.252, 8.99], [4.14, 2.231, 10.392], [0.008, 2.231, 10.392], [4.415, 6.383, 10.904], [8.041, 6.384, 10.905], [2.073, 5.757, 11.595], [4.768, 0.335, 11.813], [7.686, 0.337, 11.813], [4.173, 3.218, 12.632], [8.279, 3.219, 12.632], [2.073, 7.768, 12.939], [4.264, 5.639, 13.323], [8.188, 5.639, 13.323], [6.226, 1.714, 13.407], [2.072, 1.968, 13.463], [0.03, 0.018, 14.254], [4.114, 0.018, 14.254], [2.072, 4.437, 14.209], [6.226, 4.24, 14.349], [4.202, 2.557, 15.204], [8.25, 2.557, 15.204], [6.226, 6.776, 15.084], [2.072, 6.794, 15.414], [4.164, 5.12, 15.963], [-0.02, 5.12, 15.963], [6.226, 0.956, 16.005], [2.072, 1.024, 15.974], [-0.073, 7.654, 16.912], [4.218, 7.654, 16.912], [6.226, 3.49, 16.944], [2.072, 3.516, 16.85], [0.019, 1.867, 17.816], [4.124, 1.868, 17.816], [6.226, 6.041, 17.718], [2.072, 6.01, 17.887], [0.006, 4.405, 18.625], [4.139, 4.406, 18.626], [6.225, 0.244, 18.69], [2.071, 0.229, 18.639], [0.017, 6.903, 19.524], [4.126, 6.904, 19.525], [6.226, 2.758, 19.567], [2.072, 2.75, 19.504], [-0.008, 1.103, 20.42], [4.149, 1.104, 20.42], [6.226, 5.287, 20.376], [2.072, 5.239, 20.442], [-0.029, 3.632, 21.252], [4.174, 3.633, 21.253], [6.228, 7.781, 21.359], [2.074, 7.777, 21.337], [-0.012, 6.168, 22.12], [4.155, 6.168, 22.12], [6.225, 2.016, 22.183], [2.071, 2.024, 22.15]]}}], "notes_on_the_results": {"notes": ["the chemical potentials given are in the middle of the range that the two crystals allow; the search could add or remove atoms at those, as if from a reservoir, and the interface energy includes what that gained; had the two crystals been their only source, with pure elements left over, the same cells would give about 1.7 J/m², or less if those elements reacted in turn", "at electron barriers under 0.17 eV the Fermi level is inside r²SCAN's own conduction band, whose electrons may hold the barrier up", "the calculated gap is 0.2 to 0.4 eV narrower than the measured one"]}, "run_times": ["structure search with the learned potential PET-MAD, 6 runs (137 to 191 atoms): 524 to 1,185 s each on 16 vCPUs (AMD EPYC).", "r²SCAN relaxation in our DFT code (191 atoms): 466 s on 60 vCPUs (AMD EPYC).", "r²SCAN single point in our DFT code (191 atoms): 768 s on 60 vCPUs (AMD EPYC).", "r²SCAN relaxation in our DFT code, 3 runs (139 to 140 atoms): 136 to 262 s each on 16 vCPUs (AMD EPYC).", "r²SCAN single point in our DFT code, 2 runs (140 atoms): 130 to 138 s each on 60 vCPUs (AMD EPYC).", "r²SCAN single point in our DFT code (139 atoms): 158 s on 16 vCPUs (AMD EPYC)."]}